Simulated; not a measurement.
{"formula": "RbInMo2O8", "space_group": "P-3m1", "property": "dielectric response", "method": {"name": "r²SCAN perturbation theory, at 0 K", "program": "dft", "known_error": "In our tests against measurements, in r²SCAN, electronic permittivities under 5, in transition metals' compounds, were typically 10% off (4 crystals), and static ones under 20 were 4% off (85, mostly measured at room temperature)."}, "notes": ["The indices and the reflectance, at normal incidence, hold well below the gap and above the vibrations, and the polarisability is by Clausius and Mossotti's relation. A single permittivity is a mean over directions, and the single index and the reflectance follow from the mean electronic permittivity. The principal indices are listed lowest first, and the birefringence is their spread.", "Tensors have x along a and y in the plane of a and b, and a Born tensor is that of the atom at its site's listed position, with a row for each direction of the field. An element's sites are numbered in the structure's order.", "The listed frequencies are harmonic, at Γ and transverse, with each degenerate set given once, and a negative one is imaginary. Stability away from Γ wasn't calculated.", "The remaining notes are on the crystal's structure and ground state.", "A real form can lie above another if it is made at high pressure or temperature. DFT can also misrank two forms, as r²SCAN puts rutile above anatase, and hcp Co above bcc.", "In a wide-gap oxide of Ti, V, Nb, Ta, Mo or W, the gap in r²SCAN is typically 0 to 15% below the measured edge of absorption, by our tests."], "caution": "Some of these results are doubtful; see the notes after them.", "structure": {"cell": {"a": 5.855, "c": 7.593}, "sites": [["Rb", "1a", 0, 0, 0], ["In", "1b", 0, 0, 0.5], ["Mo", "2d", "1/3", "2/3", 0.2559], ["O", "2d", "1/3", "2/3", 0.0294], ["O", "6i", 0.1667, 0.8333, 0.3292]], "relaxed_in": "r²SCAN", "starting_structure": "a calculated one from the Materials Project"}, "values": {"static_permittivity": 6.16, "electronic_permittivity": 2.88, "ionic_permittivity": 3.28, "refractive_index": 1.7, "principal_refractive_indices": [1.659, 1.715, 1.715], "birefringence": 0.055, "reflectance_below_the_gap": 0.067, "electronic_polarisability_Å3_per_formula_unit": 20.7, "static_permittivity_tensor": [[6.95, 0, 0], [0, 6.95, 0], [0, 0, 4.57]], "electronic_permittivity_tensor": [[2.94, 0, 0], [0, 2.94, 0], [0, 0, 2.75]], "born_charges_e": [{"site": "Rb", "mean": 1.25, "tensor": [[1.26, 0, 0], [0, 1.26, 0], [0, 0, 1.24]]}, {"site": "In", "mean": 4.44, "tensor": [[4.7, 0, 0], [0, 4.7, 0], [0, 0, 3.93]]}, {"site": "Mo", "mean": 3.8, "tensor": [[3.97, 0, 0], [0, 3.97, 0], [0, 0, 3.46]]}, {"site": "O1", "mean": -1.21, "tensor": [[-0.61, 0, 0], [0, -0.61, 0], [0, 0, -2.42]]}, {"site": "O2", "mean": -1.81, "tensor": [[-2.77, 1.15, 0.9], [1.15, -1.45, -0.52], [0.77, -0.44, -1.21]]}], "infrared_active_frequencies_cm-1": [51, 110, 122, 199, 224, 291, 335, 362, 845, 901, 976], "permittivity_that_each_adds": [0.38, 0.2, 0.63, 1.0, 0.09, 0.1, 0.17, 0.01, 0.55, 0.15, 0.0], "other_optical_frequencies_cm-1": [-16, 59, 100, 144, 150, 318, 345, 347, 798, 955, 984], "highest_polar_longitudinal_frequency_cm-1": 976}, "ground_state": {"method": "r²SCAN", "program": "dft", "energy_above_hull_meV_per_atom": 7, "magnetic_order": "none"}, "notes_on_the_results": {"notes": ["Of the 3.28 that the ions add to the mean permittivity, 1.00 comes from the vibration at 199 cm⁻¹ (kinetic energy 61% In and 32% O), 0.63 from that at 122 cm⁻¹ (85% O) and 0.55 from that at 845 cm⁻¹ (82% O and 18% Mo).", "The lowest optical vibration's kinetic energy is 100% O, and the highest one's 100% O.", "The lowest frequency is too near zero to tell whether the crystal would distort, since for such a vibration a real one under 32 cm⁻¹ can't be told from an imaginary one.", "By site, the lowest vibration's kinetic energy is 100% O2.", "The structure's symmetry forbids piezoelectricity.", "The remaining notes are on the crystal's structure and ground state.", "The crystal lies 7 meV per atom above another structure of this formula, a measured one (COD 1526668) in space group Pnma."]}, "run_times": {"this_property": ["r²SCAN DFPT Γ-point phonons, permittivity and Born charges with their ground state (12 atoms, 48 k-points, further k-points of its own for the field's response): 13 s on 16 vCPUs (AMD EPYC)."]}}